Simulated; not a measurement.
{"formula": "Rb2Zn3RuF12", "space_group": "R-3m", "property": "refractive index and optical absorption", "method": {"name": "r²SCAN by independent particles, moved to HSE06's gap, without excitons, local fields, phonons or spin–orbit coupling", "program": "dft", "known_error": "We have no test on magnets, and in our tests on 54 other crystals with direct gaps over 1.2 eV, it missed the refractive index measured below the gap by 3% on average."}, "notes": ["The onsets share the error of HSE06's gap. In our one test on a magnet of a 4d or 5d metal HSE06's gap was about 2 eV wider than the measured one, and in 44 magnetic insulators of 3d metals it missed by 0.7 eV on average.", "Coordinates of k are in the reciprocal axes of the conventional cell.", "The remaining notes are on the crystal's structure and ground state.", "r²SCAN can choose the wrong magnetic order, or give one to a crystal that really has none."], "caution": "Some of these results are doubtful; see the notes after them.", "values": {"refractive_index_at_long_wavelengths": 1.51, "electronic_permittivity": 2.27, "refractive_index_at_589_nm": 1.53, "refractive_index_at_589_nm_by_polarisation": {"across c": 1.52, "along c": 1.53}, "birefringence_at_long_wavelengths": 0.002, "birefringence_at_589_nm": 0.007, "abbe_number": null, "onset_of_direct_absorption_at_1_per_μm_eV": 2.64, "onset_above_band_gap_eV": 0.03, "onset_of_direct_absorption_at_10_per_μm_eV": 4.89, "direct_absorption_at_589_nm_per_μm": 0, "efficiency_of_an_ideal_solar_cell_0.5_μm_thick_by_direct_absorption_percent": 2.5}, "structure": {"cell": {"a": 7.264, "c": 18.685}, "sites": [["Rb", "6c", 0, 0, 0.3988], ["Zn", "9d", 0.5, 0, 0.5], ["Ru", "3a", 0, 0, 0], ["F", "18h", 0.1297, 0.8703, 0.9453], ["F", "18h", 0.133, 0.867, 0.189]], "relaxed_in": "r²SCAN", "starting_structure": "a calculated one from the Alexandria database"}, "ground_state": {"method": "r²SCAN", "program": "dft", "energy_above_hull_meV_per_atom": 52, "magnetic_order": "ferromagnetic", "kind_of_order_is_decided_in_this_method": false}, "notes_on_the_results": {"notes": ["Every transition is moved up by 1.82 eV, which makes the least direct gap 2.64 eV, as in HSE06. The band gap in HSE06 is 2.61 eV, and without phonons nothing is absorbed between the two.", "The transition across r²SCAN's least direct gap, at the zone-boundary point k = (0, 0.5, 1), is forbidden or nearly so: its Kane energy 2|p|²/m is under 0.01 eV. No transition at that point up to 3.0 eV higher has a mean Kane energy of 1 eV.", "Some polarisation reaches 1 per μm at 2.64 eV, and each has done so by 3.94 eV. But they don't all reach it at once until 4.09 eV. By axis, it is first reached at 3.93 eV across c and 2.64 eV along c.", "Up to 10 eV, the mean ε₂, smoothed by 0.1 eV, has 6 peaks, of which the lowest in energy and the most prominent are 0.68 at 5.0 eV, 1.4 at 6.8 eV, 1.5 at 9.1 eV and 1.6 at 9.8 eV.", "The mean index rises by 0.0240 from 656 to 486 nm, for an Abbe number of 21.9, which doesn't count, since the crystal absorbs at or near those wavelengths.", "Sunlight (AM1.5G) offers 5.0 mA/cm² above the band gap of 2.61 eV, of which a film 500 nm thick on a mirror, with no reflection at its front, absorbs 1.2. With only the radiative loss of a perfect absorber with that gap, a film's efficiency would be 2.5%. That is as uncertain as the absorption near the edge.", "The shift exceeds the gap that it corrects, so the strength of the absorption near the edge is uncertain. Where that absorption is strong, the index is uncertain too, even at long wavelengths. In a magnet one shift for all transitions is crude, and those within an ion's own shell, which colour many such crystals, are missing.", "The remaining notes are on the crystal's structure and ground state.", "The magnetic order is undecided, since the lowest states are too close to rank with confidence. The spins lie 7.3 Å or more apart and hardly couple, so they would be paramagnetic at all but the lowest temperatures.", "Without a U, the gap in r²SCAN of a compound with moments on an open d shell can be several times too narrow.", "The ground state leaves out spin–orbit coupling, which is strong on Ru, and can change or remove the moments, and with them the order and any gap."]}, "run_times": {"this_property": ["HSE06 single point with band energies (18 atoms, 3×3×3 k-mesh, bands at 4 k-points, spin-polarised): 27 s on 16 vCPUs (AMD EPYC).", "r²SCAN single point with independent-particle optics (18 atoms, 150 k-points, 142 bands, k·p interpolation between the k-points, spin-polarised): 49 s on 16 vCPUs (Intel Xeon).", "r²SCAN single point with independent-particle optics (18 atoms, 150 k-points, 1 k-point for the optics, 30 empty bands, spin-polarised): 12 s on 16 vCPUs (AMD EPYC).", "Together these used 23 vCPU-minutes."]}}